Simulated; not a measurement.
{"formula": "CsAgBe2F6", "space_group": "C2/c", "property": "refractive index and optical absorption", "method": {"name": "r²SCAN by independent particles, moved to HSE06's gap, without excitons, local fields, phonons or spin–orbit coupling", "program": "dft", "known_error": "In our tests on 54 crystals with direct gaps over 1.2 eV, it missed the refractive index measured below the gap by 3% on average, while Abbe numbers were about a quarter too high, and absorption near the edge was often only half the measured."}, "notes": ["The onsets rest on HSE06's gap, which is too narrow in such halides, and leave out excitons, which lower a real edge and so take back part of that error. In our tests on five, that gap lay from 1.5 eV under the measured edge of absorption to 0.3 above it.", "The remaining notes are on the crystal's structure and ground state.", "r²SCAN puts Cu's and Ag's filled d levels too high, so such a compound's gap is typically 1 to 2 eV too narrow, and can close."], "caution": "Some of these results are doubtful; see the notes after them.", "values": {"refractive_index_at_long_wavelengths": 1.47, "electronic_permittivity": 2.17, "refractive_index_at_589_nm": 1.48, "refractive_index_at_589_nm_by_polarisation": {"perpendicular to the bc plane": 1.47, "along b": 1.48, "along c": 1.49}, "birefringence_at_long_wavelengths": 0.016, "birefringence_at_589_nm": 0.017, "abbe_number": 88, "onset_of_direct_absorption_at_1_per_μm_eV": 6.98, "onset_above_band_gap_eV": 1.59, "onset_of_direct_absorption_at_10_per_μm_eV": 8.47, "direct_absorption_at_589_nm_per_μm": 0, "efficiency_of_an_ideal_solar_cell_0.5_μm_thick_by_direct_absorption_percent": 0.0}, "structure": {"cell": {"a": 10.449, "b": 10.949, "c": 5.157, "beta": 97.1}, "sites": [["Cs", "4e", 0, 0.189, 0.25], ["Ag", "4e", 0, 0.6102, 0.25], ["Be", "8f", 0.2255, 0.0765, 0.8041], ["F", "8f", 0.1275, 0.4235, 0.1592], ["F", "8f", 0.1578, 0.1983, 0.7755], ["F", "8f", 0.1788, 0.0031, 0.0456]], "relaxed_in": "r²SCAN", "starting_structure": "a calculated one from the Alexandria database"}, "ground_state": {"method": "r²SCAN", "program": "dft", "energy_above_hull_meV_per_atom": 32, "magnetic_order": "none"}, "notes_on_the_results": {"notes": ["Every transition is moved up by 1.57 eV, which makes the least direct gap 5.43 eV, as in HSE06. The band gap in HSE06 is 5.39 eV, and without phonons nothing is absorbed between the two.", "The transition across r²SCAN's least direct gap, at Γ, is forbidden or nearly so: its Kane energy 2|p|²/m is under 0.01 eV. The first transition at that point whose mean Kane energy is 1 eV or more lies 2.83 eV higher.", "Direct absorption that is under 1 per μm, but can still matter in a thick piece, begins at the least direct gap of 5.43 eV.", "Some polarisation reaches 1 per μm at 6.89 eV, and at 7.33 eV all of them do, a spread of 0.44 eV. The first polarisation lies along b and the last at 25° from a, 90° apart. In between, the strongest absorption falls back to 1.0 per μm, at 7.26 eV.", "Up to 12 eV, the mean ε₂, smoothed by 0.1 eV, has peaks of 0.92 at 9.4 eV, 1.1 at 10.0 eV and 1.0 at 10.8 eV.", "Spin–orbit coupling, which is left out, narrows the band gap by 0.07 eV, and may move the onsets by as much."]}, "run_times": {"this_property": ["HSE06 single point with band energies (20 atoms, 24 k-points, bands at 3 k-points): 30 s on 16 vCPUs (Intel Xeon).", "r²SCAN single point with independent-particle optics (20 atoms, 64 k-points, 136 bands, k·p interpolation between the k-points): 81 s on 4 vCPUs (Intel Xeon).", "r²SCAN single point with independent-particle optics (20 atoms, 64 k-points, 1 k-point for the optics, 36 empty bands): 29 s on 4 vCPUs (Intel Xeon).", "Together these used 15 vCPU-minutes."]}}